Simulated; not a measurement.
{"formula": "BaBiSbO6", "space_group": "P-31c", "property": "point defect", "of": {"defect": "N on O's site"}, "method": {"name": "HSE06 supercell at one k-point, with the atoms held where r²SCAN left them after a search in PBEsol, and corrected for its size", "program": "VASP 6.6.1, with our DFT code for the band gap and the permittivities, and pydefect 0.10.1 for the correction"}, "notes": ["Charges from +3 to −1 were calculated, in a supercell of 54 atoms whose images lie 9.5 Å apart. There, at one mean-value k-point, away from Γ, VASP relaxed 18 defect structures with PBEsol, and then, with r²SCAN, the best at each charge that the defect held. A relaxation stops, often at its first step in the second functional, once it is predicted to gain under 4 meV more in the first or 8 meV in the second, and that gain is counted. One that runs out of steps may have up to 50 meV left. The size correction (after Kumagai and Oba) uses a static permittivity of 8.1 to 11.6 by axis.", "The remaining notes are on the crystal's structure and ground state.", "The gap in r²SCAN is typically 20 to 30% too narrow, by our tests."], "caution": "Some of these results are doubtful; see the notes after them.", "structure": {"cell": {"a": 5.469, "c": 11.574}, "sites": [["Ba", "2b", 0, 0, 0], ["Bi", "2c", "1/3", "2/3", 0.25], ["Sb", "2d", "2/3", "1/3", 0.25], ["O", "12i", 0.0149, 0.39, 0.6507]], "relaxed_in": "r²SCAN", "starting_structure": "a calculated one from the Alexandria database"}, "values": {"host_band_gap_eV": 3.36, "stable_charges": [3, 2, 1, 0, -1], "transition_levels": [{"charges": "+3/+2", "above_valence_band_eV": 0.44, "below_conduction_band_eV": 2.92}, {"charges": "+2/+1", "above_valence_band_eV": 1.4, "below_conduction_band_eV": 1.96}, {"charges": "+1/0", "above_valence_band_eV": 1.97, "below_conduction_band_eV": 1.39}, {"charges": "0/-1", "above_valence_band_eV": 2.25, "below_conduction_band_eV": 1.11}]}, "ground_state": {"method": "r²SCAN", "program": "our DFT code", "energy_above_hull_meV_per_atom": 3, "magnetic_order": "none"}, "notes_on_the_results": {"notes": ["VASP then ran HSE06 on five of the defect's structures and on the perfect cell, with the atoms held. Those are the states that were stable in r²SCAN or might become so, and the hybrid hasn't tested any other charge. The valence-band top is the perfect cell's highest level, moved by r²SCAN's step from its k-point to the true top, and the gap of 3.4 eV is HSE06's by our DFT code. These values leave out spin–orbit coupling, which widens the ground state's gap by 0.03 eV.", "As the Fermi level rises through the gap, the defect's charge goes from +3 to +2, then +1, then 0, then −1. (+3/+2) lies 0.44 eV above the valence-band top and 2.92 eV below the conduction-band bottom. (+2/+1) lies 1.40 eV above the valence-band top and 1.96 eV below the conduction-band bottom. (+1/0) lies 1.97 eV above the valence-band top and 1.39 eV below the conduction-band bottom. (0/−1) lies 2.25 eV above the valence-band top and 1.11 eV below the conduction-band bottom.", "Counting from the valence-band top, the study from r²SCAN's energies, in the same gap, has (+3/+2) at 0.65 eV; (+2/+1) at 1.50 eV; (+1/0) at 2.14 eV; (0/−1) at 2.41 eV.", "At a charge of −1, it has 2 O at 1.22 to 1.29 Å, where O had 1 Sb at 2.00 Å, 1 Bi at 2.11 Å and 1 Ba at 2.72 Å (of which 1 Ba is now 5.43 Å away, 1 Bi is now 2.78 Å away and 1 Sb is now 2.83 Å away), and lies 2.9 Å off the site, and one O atom has moved 1.8 Å away from the defect's site. At a charge of 0, with one unpaired electron and 53% of the atoms' spin on two O and one Bi, it has 2 O at 1.21 to 1.27 Å, where O had 1 Sb at 2.00 Å, 1 Bi at 2.11 Å and 1 Ba at 2.72 Å (of which 1 Ba is now 5.51 Å away, 1 Bi is now 2.68 Å away and 1 Sb is now 3.05 Å away), and lies 3.0 Å off the site, and one O atom has moved 1.7 Å away from the defect's site. At a charge of +1, with two unpaired electrons and 69% of the atoms' spin on one O and one N, it has 1 O at 1.19 Å, where O had 1 Sb at 2.00 Å, 1 Bi at 2.11 Å and 1 Ba at 2.72 Å (of which 1 Ba is now 5.65 Å away, 1 Bi is now 2.70 Å away and 1 Sb is now 2.36 Å away), and lies 3.0 Å off the site, and one O atom has moved 1.7 Å away from the defect's site. At a charge of +2, with one unpaired electron and 74% of the atoms' spin on one N and one O, it has 1 O at 1.15 Å, where O had 1 Sb at 2.00 Å, 1 Bi at 2.11 Å and 1 Ba at 2.72 Å (of which 1 Ba is now 5.60 Å away, 1 Bi is now 2.66 Å away and 1 Sb is now 2.49 Å away), and lies 3.0 Å off the site, and one O atom has moved 1.6 Å away from the defect's site. At a charge of +3, it has 1 O at 1.13 Å, where O had 1 Sb at 2.00 Å, 1 Bi at 2.11 Å and 1 Ba at 2.72 Å (of which 1 Ba is now 5.74 Å away, 1 Bi is now 2.68 Å away and 1 Sb is now 2.59 Å away), and lies 3.0 Å off the site, and one O atom has moved 1.6 Å away from the defect's site.", "At a charge of −1, HSE06 leaves a force of 1.0 eV/Å, net of any in the perfect cell, on an atom, so that state might gain up to some tenths of an eV by relaxing.", "Each charge's spin was chosen at a k-point that splits degenerate levels, and in PBEsol unless another came close there, so a higher one may be the true one. At a charge of −1, 0, +1, +2 and +3 it has moved so far that it is really an interstitial beside a vacancy. Only the nearest neighbours are listed, so longer bonds may be left out.", "In the study in r²SCAN, the last hole at a charge of +3 is bound hardly more deeply, if at all, than one that traps itself in the perfect crystal, which gains 0.76 eV with its self-interaction avoided. So it may belong or pass to the host, and that charge may not be stable. In such a compound of Bi, HSE06's gap may be too wide as well as too narrow, and the levels' depths err with it."], "on_the_method": {"known_error": "Only two deep acceptors' levels were checked, which were 0.06 and 0.13 eV deeper than measured."}}, "run_times": {"this_property": ["Our DFT code, r²SCAN single point (18 atoms, 48 k-points): 9 s on 4 vCPUs (AMD EPYC).", "Our DFT code, HSE06 single point with band energies (18 atoms, 48 k-points, bands at 1 k-point): 61 s on 16 vCPUs (AMD EPYC).", "Our DFT code, r²SCAN single point with band energies (18 atoms, 75 k-points, bands at 4 k-points): 12 s on 4 vCPUs (AMD EPYC).", "Our DFT code, r²SCAN DFPT Γ-point phonons, permittivity and Born charges with their ground state (18 atoms, 75 k-points, further k-points of its own for the field's response): 55 s on 16 vCPUs (AMD EPYC).", "pydefect, finite-size charge corrections, 23 runs: 1 to 3 s each on 4 vCPUs, summing to 54 s.", "Its runs, timed or not, include those on the perfect crystal, and the semilocal search for the defect's structures."]}}